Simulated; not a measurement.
{"formula": "MgZrCu", "space_group": "P-62m", "property": "electric field gradients and quadrupole couplings", "method": {"name": "r²SCAN", "program": "dft", "known_error": "In our tests on 74 crystals, none a known magnet or with a U, 83 quadrupole couplings lay typically 10% from the measured ones, but small ones can be far off, and in four salts with nearly degenerate d orbitals Fe's Mössbauer splittings were mostly 1.6 to 3 times too large."}, "notes": ["The gradients are for atoms at rest. Vzz is the tensor's principal value of largest size. A coupling is the size of eQVzz/h, for the isotope's tabulated quadrupole moment Q (Stone, IAEA, INDC(NDS)-0833, 2021). A site's number counts its element's sites in the structure's order.", "The gradients are those of the magnetic state, whose order, uneven filling of the orbitals or slight distortion can give a site a gradient or an asymmetry that the structure's symmetry forbids. Where it makes a site's atoms differ, the largest is given. An NQR line leaves out the hyperfine field of that order, which would split it.", "The remaining notes are on the crystal's structure and ground state.", "r²SCAN can give a metal moments that are too large, or that the real one lacks, and can choose the wrong order."], "caution": "Some of these results are doubtful; see the notes after them.", "structure": {"cell": {"a": 7.342, "c": 3.497}, "sites": [["Mg", "3f", 0.2547, 0, 0], ["Zr", "3g", 0.5927, 0, 0.5], ["Cu", "1b", 0, 0, 0.5], ["Cu", "2c", "1/3", "2/3", 0]], "relaxed_in": "r²SCAN", "starting_structure": "a calculated one from the Alexandria database"}, "values": {"sites": {"Mg": {"Vzz_1e21_V_per_m2": 0.39, "asymmetry": 0.37, "isotope": "25Mg", "quadrupole_coupling_size_MHz": 1.86, "highest_NQR_line_MHz": 0.543}, "Zr": {"Vzz_1e21_V_per_m2": 5.07, "asymmetry": 0.08, "isotope": "91Zr", "quadrupole_coupling_size_MHz": 21.6, "highest_NQR_line_MHz": 6.46}, "Cu1": {"Vzz_1e21_V_per_m2": 2.47, "asymmetry": 0.0, "Vzz_axis": "along c", "isotope": "63Cu", "quadrupole_coupling_size_MHz": 13.1, "highest_NQR_line_MHz": 6.56}, "Cu2": {"Vzz_1e21_V_per_m2": 2.44, "asymmetry": 0.0, "Vzz_axis": "along c", "isotope": "63Cu", "quadrupole_coupling_size_MHz": 13.0, "highest_NQR_line_MHz": 6.49}}}, "ground_state": {"method": "r²SCAN", "program": "dft", "energy_above_hull_meV_per_atom": 78, "magnetic_order": "ferromagnetic"}, "notes_on_the_results": {"notes": ["By Löwdin's projections, Cu1's d orbitals hold 9.79 electrons, and dxy + dx²−y² − (dxz + dyz)/2 − dz² is −0.05, with z along the axis of Vzz; Cu2's d orbitals hold 9.65 electrons, and dxy + dx²−y² − (dxz + dyz)/2 − dz² is −0.02, with z along the axis of Vzz. These counts move charge from anions to cations, so they compare only between sites with like neighbours, and to about 0.03 electron. A positive imbalance makes Vzz more positive, but uneven p orbitals, which aren't counted, often outweigh it.", "At Mg and Zr, a coarser mesh of k-points may change the gradient by up to a quarter, or by 0.04 × 10²¹ V/m² where it is small."]}, "run_times": {"this_property": ["r²SCAN single point with electric field gradients, 2 runs (9 atoms, spin-polarised): 88 s (1,458 k-points) and 4.4 min (2,783 k-points) on 16 vCPUs (Intel Xeon).", "r²SCAN single point (9 atoms, 672 k-points, spin-polarised): 5.1 min on 4 vCPUs (Intel Xeon).", "Together these used 1.9 vCPU-hours."]}}